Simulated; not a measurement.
{"formula": "SrCaAuP", "space_group": "F-43m", "property": "effective masses", "method": {"name": "r²SCAN without spin–orbit coupling or phonons, as the bare bands' conductivity masses, averaged over each edge's carriers at 300 K", "program": "The DFT code and BoltzTraP2 26.3.1", "known_error": "In our tests against HSE06 with spin–orbit coupling, r²SCAN's mean masses were 8% off for the electrons of 12 semiconductors and 13% off for the holes of nine, which were mostly too light."}, "notes": ["The distance to the next band is the least at one k-point, among the states within 0.1 eV of the edge.", "Spin–orbit coupling on its heavy atoms can change the masses markedly.", "Coordinates of k are in the reciprocal axes of the conventional cell."], "values": {"electron_mass_mₑ": 0.18, "electron_density_of_states_mass_mₑ": 1.3, "effective_density_of_conduction_states_at_300_K_per_cm3": 3.6e+19, "conduction_bottom_at": "near k = (0.42, 0.02, 0.02)", "distance_to_the_next_conduction_band_eV": 1.16, "hole_mass_mₑ": 0.2, "hole_density_of_states_mass_mₑ": 0.77, "effective_density_of_valence_states_at_300_K_per_cm3": 1.7e+19, "valence_top_at": "L", "distance_to_the_next_valence_band_eV": 1.13}, "structure": {"cell": {"a": 7.328}, "sites": [["Sr", "4a", 0, 0, 0], ["Ca", "4b", 0.5, 0.5, 0.5], ["Au", "4c", 0.25, 0.25, 0.25], ["P", "4d", 0.75, 0.75, 0.75]], "relaxed_in": "r²SCAN", "starting_structure": "a calculated one from the Alexandria database"}, "ground_state": {"method": "r²SCAN", "program": "dft", "energy_above_hull_meV_per_atom": 124, "magnetic_order": "none"}, "notes_on_the_results": {"notes": ["The remaining notes are on the crystal's structure and ground state.", "At its size, the gap in r²SCAN is typically 20 to 40% too narrow, by our tests, and can be under half the real one."]}, "run_times": {"this_property": ["r²SCAN single point with band energies, 7 runs (4 atoms, 6×6×6 k-mesh): from 7 s (bands at 1 k-point) to 20 s (bands at 320 k-points) on 4 vCPUs (AMD EPYC), summing to 90 s.", "BoltzTraP2, band interpolation and Boltzmann transport (4 atoms, 4 bands, 609 irreducible k-points): 21 s on 4 vCPUs (AMD EPYC).", "Together these used 7.4 vCPU-minutes."]}}